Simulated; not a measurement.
{"formula": "C6H4CsNO3", "space_group": "P2_1/c", "property": "Bader charges", "method": {"name": "r²SCAN+rVV10, with Bader's analysis of the density", "program": "our DFT code", "known_error": "In our tests on over 100 crystals, our DFT code's and VASP's mean charges of an element differed by 0.01 e in the median, and by about 0.3 e at most, in perchlorates, where our DFT code's match a calculation with all the electrons."}, "notes": ["Sites are numbered by element in the order of the structure's list, and are given only where an element's atoms differ by 0.05 e or more.", "A Bader charge is not an oxidation state: in a salt it's usually smaller, and in an alloy it also counts how the atoms share the space.", "Our own script averages the atoms' charges, and gives any maximum of the density on a bond between two like atoms of a non-metal or metalloid to those atoms.", "The remaining notes are on the crystal's structure and ground state.", "The gap in r²SCAN+rVV10 is typically 20 to 30% too narrow, by our tests."], "caution": "The crystal's structure or ground state is in some doubt; see the notes after the results.", "values": {"mean_charges_e": {"Cs": 0.91, "C": 0.59, "O": -1.29, "N": -1.35, "H": 0.2}, "charges_of_unlike_sites_e": {"C1": 1.79, "C2": -0.05, "C3": -0.05, "C4": 1.38, "C5": 0.44, "C6": 0.02, "H1": 0.12, "H2": 0.05, "H3": 0.53, "H4": 0.09}, "mean_basin_volumes_Å3": {"Cs": 34.5, "C": 9.2, "O": 17.7, "N": 13.6, "H": 5.2}}, "structure": {"cell": {"a": 8.124, "b": 7.637, "c": 11.691, "beta": 91.81}, "sites": [["Cs", "4e", 0.0095, 0.1448, 0.1293], ["C", "4e", 0.2112, 0.6348, 0.1298], ["C", "4e", 0.2638, 0.1539, 0.3862], ["C", "4e", 0.337, 0.0095, 0.3405], ["C", "4e", 0.3615, 0.2038, 0.93], ["C", "4e", 0.397, 0.6327, 0.1226], ["C", "4e", 0.4906, 0.0041, 0.6632], ["O", "4e", 0.1438, 0.4945, 0.1576], ["O", "4e", 0.1415, 0.7204, 0.6112], ["O", "4e", 0.3035, 0.0677, 0.9731], ["N", "4e", 0.4704, 0.7235, 0.5788], ["H", "4e", 0.131, 0.1659, 0.3904], ["H", "4e", 0.2613, 0.5952, 0.8044], ["H", "4e", 0.3979, 0.6213, 0.5483], ["H", "4e", 0.4294, 0.1172, 0.6975]], "relaxed_in": "r²SCAN+rVV10", "starting_structure": "a measured one from the Crystallography Open Database"}, "ground_state": {"method": "r²SCAN+rVV10", "program": "our DFT code", "energy_above_hull_meV_per_atom": 153, "magnetic_order": "none"}, "notes_on_the_results": {"notes": ["The basins leave out 2% of the cell, where the density is under 0.001 electrons per bohr³.", "The remaining notes are on the crystal's structure and ground state.", "Its volume ends 5% smaller than in the measured structure from which it began."]}, "run_times": {"this_property": ["Our DFT code, r²SCAN+rVV10 single point with Bader charges (60 atoms, 60 k-points): 44 s on 16 vCPUs (AMD EPYC)."]}}